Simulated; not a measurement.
{"formula": "Sr5Au3", "space_group": "I4/mcm", "property": "electric field gradients and quadrupole couplings", "method": {"name": "r²SCAN", "program": "dft", "known_error": "These runs use's own PAW data, which differ from the ground state's."}, "notes": ["The gradients are for atoms at rest. Vzz is the tensor's principal value of largest size. A coupling is the size of eQVzz/h, for the isotope's tabulated quadrupole moment Q (Stone, IAEA, INDC(NDS)-0833, 2021). A site's number counts its element's sites in the structure's order.", "Spin–orbit coupling is left out, which can move the gradients at and beside Au. In our tests it moved some heavy elements' by next to nothing, and Bi's in Bi₂Se₃ by over half."], "caution": "Some of these results are doubtful; see the notes after them.", "values": {"sites": {"Sr1": {"Vzz_1e21_V_per_m2": 3.61, "asymmetry": 0.0, "isotope": "87Sr", "quadrupole_coupling_size_MHz": 26.6, "highest_NQR_line_MHz": 4.44}, "Sr2": {"Vzz_1e21_V_per_m2": 0.63, "asymmetry": 0.57, "isotope": "87Sr", "quadrupole_coupling_size_MHz": 4.64, "highest_NQR_line_MHz": 0.754}, "Au1": {"Vzz_1e21_V_per_m2": -13.5, "asymmetry": 0.0, "Vzz_axis": "along c", "isotope": "197Au", "quadrupole_coupling_size_MHz": 179, "highest_NQR_line_MHz": 89.3}, "Au2": {"Vzz_1e21_V_per_m2": -11.8, "asymmetry": 0.1, "Vzz_axis": "at right angles to c (towards a neighbouring Au)", "isotope": "197Au", "quadrupole_coupling_size_MHz": 156, "highest_NQR_line_MHz": 78.3}}}, "structure": {"cell": {"a": 8.246, "c": 15.692}, "sites": [["Sr", "4c", 0, 0, 0], ["Sr", "16l", 0.1716, 0.6716, 0.1428], ["Au", "4a", 0, 0, 0.25], ["Au", "8h", 0.3756, 0.8756, 0]], "relaxed_in": "r²SCAN", "starting_structure": "a calculated one from the Alexandria database"}, "ground_state": {"method": "r²SCAN", "program": "dft", "energy_above_hull_meV_per_atom": 11, "magnetic_order": "none"}, "notes_on_the_results": {"notes": ["By Löwdin's projections in the DFT code, Au1's d orbitals hold 9.71 electrons, and dxy + dx²−y² − (dxz + dyz)/2 − dz² is 0.00, with z along the axis of Vzz; Au2's d orbitals hold 9.69 electrons, and dxy + dx²−y² − (dxz + dyz)/2 − dz² is 0.00, with z along the axis of Vzz. These counts move charge from anions to cations, so they compare only between sites with like neighbours, and to about 0.03 electron. A positive imbalance makes Vzz more positive, but uneven p orbitals, which aren't counted, often outweigh it.", "The gradient at Au1 and Au2 is less sure than the known error says. Those of linear gold(I) were 11 to 38% too small, and those of square-planar gold(III) up to 1.9 mm/s off, most of all where the measured one is near zero.", "At Sr1 and Sr2, a coarser mesh of k-points may change the gradient by up to a quarter, or by 0.04 × 10²¹ V/m² where it is small."]}, "run_times": {"this_property": ["r²SCAN single point with electric field gradients (16 atoms, 392 k-points): 1.9 min on 4 vCPUs (Intel Xeon).", "r²SCAN single point with electric field gradients on a coarser k-mesh as a check (16 atoms, 200 k-points): 54 s on 4 vCPUs (Intel Xeon).", "r²SCAN single point (16 atoms, 200 k-points): 18 s on 16 vCPUs (AMD EPYC).", "Together these used 16 vCPU-minutes."]}}